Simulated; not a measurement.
{"formula": "Sc6In2BO", "space_group": "Fm-3m", "property": "relaxed structure and formation energy", "method": {"name": "r²SCAN", "program": "dft", "known_error": "On alloys and other crystals with few anions or none in our tests, it missed measured formation enthalpies by 0.05 eV per atom and volumes by 1.5% on average. Its competing phases and elements may have used one too. Put on one zero, their energies agreed within 0.13 meV per atom in nine of ten, but about one magnetic run in fifty ended in another state."}, "notes": ["A learned potential took the relaxation's first steps, and DFT finished it. No distortion of lower symmetry was looked for, except any that an order of spins or orbitals brings, so the crystal may be unstable against one.", "The hull is built from a list of measured and predicted phases of these elements, in the same method. Most of those were relaxed by a learned potential and then loosely by DFT, which in a few left the potential's cell as it was.", "In our tests the cohesive energies of 22 transition metals missed by 0.4 eV per atom on average, and a compound carries its elements' errors in proportion.", "The states at the Fermi level are averaged over about 0.1 eV.", "Our list of phases has no other structure of this formula, so none was compared."], "values": {"formation_energy_eV_per_atom": -1.138, "energy_above_hull_meV_per_atom": 0, "cohesive_energy_eV_per_atom": 4.94, "band_gap_eV": 0.0, "states_at_fermi_level_per_eV_per_atom": 0.4, "unenhanced_sommerfeld_coefficient_mJ_per_K2_per_mol_of_atoms": 0.95, "density_g_per_cm3": 4.64, "volume_Å3_per_atom": 18.82, "magnetic_order": "none", "dimensions_of_bonding": 3, "is_polar": false, "nearest_neighbours_Å": {"Sc–O": 2.26, "Sc–B": 2.29, "Sc–In": 3.22}, "neighbours": {"Sc": "1 O at 2.26 Å, 1 B at 2.29 Å (O–Sc–B 180°), 8 Sc (4 at 3.20 and 4 at 3.23 Å) and 4 In at 3.22 Å", "In": "12 Sc at 3.22 Å [cuboctahedron]", "B": "6 Sc at 2.29 Å [BSc₆ octahedron]", "O": "6 Sc at 2.26 Å [OSc₆ octahedron]"}, "lowest_mixture_of_other_formulas": [{"formula": "Sc3InO", "space_group": "Pm-3m", "share_of_atoms": 0.5, "formation_energy_eV_per_atom": -1.612, "structure_is_from": "OQMD"}, {"formula": "Sc6In2B", "space_group": "Fm-3m", "share_of_atoms": 0.3, "formation_energy_eV_per_atom": -0.493, "structure_is_from": "Alexandria"}, {"formula": "ScB2", "space_group": "P6/mmm", "share_of_atoms": 0.1, "formation_energy_eV_per_atom": -0.903, "structure_is_from": "the Materials Project"}, {"formula": "Sc2In", "space_group": "P6_3/mmc", "share_of_atoms": 0.1, "formation_energy_eV_per_atom": -0.477, "structure_is_from": "the Materials Project"}], "energy_above_that_mixture_meV_per_atom": -46}, "structure": {"cell": {"a": 9.097}, "sites": [["Sc", "24e", 0.2514, 0, 0], ["In", "8c", 0.25, 0.25, 0.25], ["B", "4a", 0, 0, 0], ["O", "4b", 0.5, 0.5, 0.5]], "relaxed_in": "r²SCAN", "before_relaxation": {"source": "a guess, made by putting other elements into another crystal's structure, and relaxing or resizing it with learned potentials", "space_group": "Fm-3m", "cell": {"a": 9.115}, "sites": [["Sc", "24e", 0.2509, 0, 0], ["In", "8c", 0.25, 0.25, 0.25], ["B", "4a", 0, 0, 0], ["O", "4b", 0.5, 0.5, 0.5]]}}, "notes_on_the_results": {"notes": ["The formation energy is relative to hcp Sc (ferromagnetic in r²SCAN, unlike the real metal; the moments lower that metal by about 40 meV per Sc atom), tetragonal In, α-rhombohedral B and O₂ molecules.", "The relaxed crystal is itself among the listed phases, one built by analogy with a form of Sc₆In₂CO.", "No lower state came from starting with parallel spins."]}, "run_times": {"relaxation_and_ground_state": ["The learned potential PET-MAD, first guess at the structure, which DFT may not use (10 atoms): 8 s on 4 vCPUs (AMD EPYC).", "r²SCAN single point, 5 runs (10 atoms): from 7 s (6×6×6 k-mesh, light settings) to 12 s (6×6×6 k-mesh, spin-polarised, light settings) on 4 vCPUs (AMD EPYC), summing to 47 s.", "r²SCAN relaxation (10 atoms, 6×6×6 k-mesh, 4 steps): 12 s on 4 vCPUs (AMD EPYC).", "r²SCAN single point with band energies (10 atoms, 6×6×6 k-mesh, bands at 51 k-points): 15 s on 4 vCPUs (AMD EPYC).", "Together these used 5.5 vCPU-minutes."]}}